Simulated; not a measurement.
{"formula": "Hf2AgGa3", "space_group": "Cm", "property": "electric field gradients and quadrupole couplings", "method": {"name": "r²SCAN", "program": "dft", "known_error": "In our tests on 74 crystals, 83 quadrupole couplings of various elements lay typically 10% from the measured ones, and within 25% four times in five, though small ones can be far off."}, "notes": ["The gradients are for atoms at rest. Vzz is the tensor's principal value of largest size. A coupling is the size of eQVzz/h, for the isotope's tabulated quadrupole moment Q (Stone, IAEA, INDC(NDS)-0833, 2021). A site's number counts its element's sites in the structure's order.", "Spin–orbit coupling is left out, which can move the gradients at and beside Hf. In our tests it moved some heavy elements' by next to nothing, and Bi's in Bi₂Se₃ by over half."], "caution": "Some of these results are doubtful; see the notes after them.", "values": {"sites": {"Hf1": {"Vzz_1e21_V_per_m2": -16.2, "asymmetry": 0.13, "isotope": "177Hf", "quadrupole_coupling_size_MHz": 1322, "highest_NQR_line_MHz": 283}, "Hf2": {"Vzz_1e21_V_per_m2": -14.4, "asymmetry": 0.02, "isotope": "177Hf", "quadrupole_coupling_size_MHz": 1170, "highest_NQR_line_MHz": 251}, "Ag": {"Vzz_1e21_V_per_m2": 5.1, "asymmetry": 0.64}, "Ga1": {"Vzz_1e21_V_per_m2": 4.91, "asymmetry": 0.91, "Vzz_axis": "at 23° to its shortest bond (to Ga)", "isotope": "69Ga", "quadrupole_coupling_size_MHz": 20.3, "highest_NQR_line_MHz": 11.5}, "Ga2": {"Vzz_1e21_V_per_m2": 3.08, "asymmetry": 0.64, "Vzz_axis": "at 73° to its shortest bond (to Ga)", "isotope": "69Ga", "quadrupole_coupling_size_MHz": 12.7, "highest_NQR_line_MHz": 6.78}, "Ga3": {"Vzz_1e21_V_per_m2": 6.86, "asymmetry": 0.56, "Vzz_axis": "at 41° to its shortest bond (to Ga)", "isotope": "69Ga", "quadrupole_coupling_size_MHz": 28.3, "highest_NQR_line_MHz": 14.9}}}, "structure": {"cell": {"a": 9.975, "b": 4.142, "c": 6.551, "beta": 129.29}, "sites": [["Hf", "2a", 0, 0, 0], ["Hf", "2a", 0.1066, 0, 0.6173], ["Ag", "2a", 0.3889, 0, 0.2133], ["Ga", "2a", 0.3926, 0, 0.6208], ["Ga", "2a", 0.7079, 0, 0.4179], ["Ga", "2a", 0.71, 0, -0.0004]], "relaxed_in": "r²SCAN", "starting_structure": "a guess, made by putting other elements into another crystal's structure, and relaxing or resizing it with learned potentials"}, "ground_state": {"method": "r²SCAN", "program": "dft", "energy_above_hull_meV_per_atom": 95, "magnetic_order": "none"}, "notes_on_the_results": {"notes": ["By Löwdin's projections, Ga1's p orbital along the axis of Vzz holds 0.76 electrons, and the two across it 0.88 each on average; Ga2's p orbital along the axis of Vzz holds 0.79 electrons, and the two across it 0.82 each on average; Ga3's p orbital along the axis of Vzz holds 0.75 electrons, and the two across it 0.94 each on average. These counts move charge from anions to cations, so they compare only between sites with like neighbours, and to about 0.03 electron. In our tests an imbalance of under 0.2 electron followed the gradient poorly.", "At Hf1, Hf2 and Ag, a coarser mesh of k-points may change the gradient by up to a quarter, or by 0.04 × 10²¹ V/m² where it is small.", "Where the asymmetry is near 1, Vzz's sign and axis say little."]}, "run_times": {"this_property": ["r²SCAN single point with electric field gradients, 2 runs (6 atoms): 22 s (1,792 k-points) and 92 s (3,840 k-points) on 16 vCPUs.", "r²SCAN single point (6 atoms, 864 k-points): 89 s on 4 vCPUs (Intel Xeon).", "Together these used 36 vCPU-minutes."]}}